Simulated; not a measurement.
{"formula": "Ba3AlGe3", "space_group": "Imm2", "property": "relaxed structure and formation energy", "method": {"name": "r²SCAN", "program": "dft", "known_error": "On alloys and other crystals with few anions or none in our tests, it missed measured formation enthalpies by 0.05 eV per atom and volumes by 1.5% on average. Its competing phases and elements may have used any of our builds. Put on one zero, their energies agreed within 0.13 meV per atom in nine of ten, but about one magnetic run in fifty ended in another state."}, "notes": ["A learned potential took the relaxation's first steps, and DFT finished it. No distortion of lower symmetry was looked for, except any that an order of spins or orbitals brings, so the crystal may be unstable against one.", "The hull is built from a list of measured and predicted phases of these elements, in the same method. Most of those were relaxed by a learned potential and then loosely by DFT, which in a few left the potential's cell as it was.", "The states at the Fermi level are averaged over about 0.1 eV.", "A label such as Ba1 counts that element's sites, in the structure's order.", "The formation energy is relative to bcc Ba, fcc Al and diamond Ge.", "Our list of phases has no other structure of this formula, so none was compared."], "structure": {"cell": {"a": 4.305, "b": 5.102, "c": 19.826}, "sites": [["Ba", "2a", 0, 0, 0], ["Ba", "2a", 0, 0, 0.3661], ["Ba", "2b", 0, 0.5, 0.6757], ["Al", "2b", 0, 0.5, 0.2462], ["Ge", "2a", 0, 0, 0.5441], ["Ge", "2a", 0, 0, 0.8143], ["Ge", "2b", 0, 0.5, 0.1181]], "relaxed_in": "r²SCAN", "before_relaxation": {"source": "a calculated one from the Alexandria database", "space_group": "Imm2", "cell": {"a": 4.35, "b": 5.111, "c": 19.952}, "sites": [["Ba", "2a", 0, 0, 0], ["Ba", "2a", 0, 0, 0.3656], ["Ba", "2b", 0, 0.5, 0.6772], ["Al", "2b", 0, 0.5, 0.2465], ["Ge", "2a", 0, 0, 0.5443], ["Ge", "2a", 0, 0, 0.815], ["Ge", "2b", 0, 0.5, 0.1186]]}}, "values": {"formation_energy_eV_per_atom": -0.643, "energy_above_hull_meV_per_atom": 13, "cohesive_energy_eV_per_atom": 3.69, "band_gap_eV": 0.0, "states_at_fermi_level_per_eV_per_atom": 0.39, "unenhanced_sommerfeld_coefficient_mJ_per_K2_per_mol_of_atoms": 0.91, "density_g_per_cm3": 5.01, "volume_Å3_per_atom": 31.11, "magnetic_order": "none", "dimensions_of_bonding": 3, "is_polar": true, "nearest_neighbours_Å": {"Al–Ge": 2.54, "Ge–Ge": 2.6, "Ba–Ge": 3.45, "Ba–Al": 3.49}, "neighbours": {"Ba1": "7 Ge (4 at 3.45, 2 at 3.46 and 1 at 3.68 Å) and 8 Ba (2 at 4.09, 4 at 4.26 and 2 at 4.30 Å)", "Ba2": "2 Al at 3.49 Å, 5 Ge (4 at 3.49 and 1 at 3.53 Å) and 8 Ba (4 at 4.26, 2 at 4.30 and 2 at 4.35 Å)", "Ba3": "8 Ge (4 at 3.53, 2 at 3.65 and 2 at 3.75 Å), 4 Al at 3.62 Å and 6 Ba (2 at 4.09, 2 at 4.30 and 2 at 4.35 Å)", "Al": "3 Ge at 2.54 Å and 6 Ba (2 at 3.49 and 4 at 3.62 Å)", "Ge1": "2 Ge at 2.60 Å (111° apart) and 7 Ba (4 at 3.45, 1 at 3.53 and 2 at 3.65 Å)", "Ge2": "2 Al at 2.54 Å (116° apart) and 7 Ba (4 at 3.49, 1 at 3.68 and 2 at 3.75 Å)", "Ge3": "1 Al at 2.54 Å, 2 Ge at 2.60 Å and 6 Ba (2 at 3.46 and 4 at 3.53 Å)"}, "lowest_mixture_of_other_formulas": [{"formula": "BaGe", "space_group": "Cmcm", "share_of_atoms": 0.571, "formation_energy_eV_per_atom": -0.719, "structure_is_from": "the Materials Project"}, {"formula": "BaAlGe", "space_group": "P-6m2", "share_of_atoms": 0.429, "formation_energy_eV_per_atom": -0.572, "structure_is_from": "the Materials Project"}], "energy_above_that_mixture_meV_per_atom": 13}, "notes_on_the_results": {"notes": ["The relaxed crystal is itself among the listed phases, one from Alexandria.", "No lower state came from starting with parallel or opposed spins."]}, "run_times": {"relaxation_and_ground_state": ["The learned potential PET-MAD, first guess at the structure, which DFT may not use (7 atoms): 15 s on 4 vCPUs (AMD EPYC).", "r²SCAN single point, 9 runs (7 atoms): from 8 s (240 k-points, light settings) to 27 s (480 k-points) on 4 vCPUs (AMD EPYC), summing to 2.3 min.", "r²SCAN single point, 4 runs (14 atoms, spin-polarised, light settings): from 12 s (80 k-points) to 24 s (100 k-points) on 16 vCPUs (AMD EPYC), summing to 72 s.", "r²SCAN relaxation (7 atoms, 240 k-points, 5 steps): 12 s on 16 vCPUs (AMD EPYC).", "r²SCAN single point with band energies (7 atoms, 200 k-points, bands at 220 k-points): 14 s on 16 vCPUs (AMD EPYC).", "Together these used 36 vCPU-minutes."]}}